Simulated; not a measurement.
{"material": "BiAl₀.₅Sc₀.₅O₃/AgNbO₃ on Ba₀.₅Pb₀.₅TiO₃(001)", "family": "junctions of perovskite oxides", "design": {"substrate": "Ba0.5Pb0.5TiO3", "face": "001", "first": "BiAl0.5Sc0.5O3", "second": "AgNbO3"}, "junction": "BiAl₀.₅Sc₀.₅O₃/AgNbO₃ on Ba₀.₅Pb₀.₅TiO₃(001)", "structure": "perovskite", "substrate": "Ba₀.₅Pb₀.₅TiO₃", "face": "(001)", "method": {"program": "dft", "version": "0.2.0 for most permittivities and relaxations of superlattices", "settings": "PAW at 520 eV. Each layer is relaxed in r²SCAN as a strained bulk crystal. Its band edges are those of a dielectric-dependent hybrid, which is PBE0 with its share of exact exchange set once to the inverse of the layer's electronic permittivity in r²SCAN. r²SCAN adds the shifts from a finer k-mesh and from spin–orbit coupling. The potentials at the atoms of an r²SCAN superlattice line up the two layers, whose middles are held while the interfaces relax, and the barriers are the mean of its two interfaces'."}, "check_against_measurements": {"summary": "The barrier for holes was compared with five measured junctions (Schafranek et al., 2011; Treske et al., 2015; Baniecki et al., 2017; Kim et al., 2019; Hoffmann et al., 2026), which are too few for a verdict. Two of the five are photoemission values that their authors think 0.3 and 0.4 eV too small, and two more junctions were left out since laboratories disagree. Its mean error was 0.58 eV in a value, more than the measured values' mean size of 0.34 eV, and 0.43 eV in a change between two junctions, which beats predicting no change (0.73 eV) only through one of the five. Two barriers calculated as 1.1 eV were measured as 0.16 and 0.30 eV, and one calculated as −0.54 eV as 0.15 eV. HSE06, which hadn't been chosen beforehand, did better on the same five, with 0.37 eV in a value and 0.16 eV in a change. The barrier for electrons did worse than predicting no change, with a mean error of 1.2 eV on six junctions, whose values were derived from valence offsets and gaps, or from tunnelling fits that their authors call underestimates (Kim et al., 2017 and 2019; Cho et al., 2021). Alloys and the gaps are unchecked.", "properties": {"barrier for holes": {"bar": "missed, with too few cases, an error in a change of 0.43 eV, against a bar of 0.35 and 0.73 for predicting no change, and an error in a value of 0.58 eV, against a bar of 0.17", "least_change_taken_as_resolved": "0.75 eV"}}, "failed": {"barrier for electrons": "an error in a change of 0.83 eV, against a bar of 0.13 and 0.27 for predicting no change"}}, "warnings": "An alloy is one small ordered cell, the interfaces are undoped, and the atoms don't vibrate. Whether a layer could be grown, or would relax its strain, separate or take another structure, is untested. Each bulk layer keeps a centre of inversion, so a ferroelectric is calculated unpolarised. The superlattice's free planes can polarise. In five junctions with a titanate, barring their moves in the plane changed the r²SCAN line-up by up to 0.05 eV. Relaxed in the DFT code's r²SCAN, eleven alloys' lattice constants lay from 0.1% below to 0.8% above the interpolated ones, so an alloy's strains can be out by that much. Two B cations in equal amounts are in rock-salt order, whose gap may be far from a random alloy's. The layers share an AO plane at one interface and a BO₂ plane at the other, and the barriers are the mean of the two. Those planes leave no charge even where the cations' valences differ, so any electron gas is left out.", "definitions": "The barrier for electrons is the second layer's conduction edge less the first's, and that for holes is the first's valence edge less the second's. Of the four methods, the last is the result, and the only one that the check against measurements speaks of. The substrate only sets the lattice in the plane. Strain is positive under tension, against a lattice that in an alloy is interpolated linearly between calculated ones.", "barriers_from_the_first_layer_into_the_second_eV": {"r²SCAN": {"electrons": -1.401, "holes": -0.126}, "HSE06": {"electrons": -1.361, "holes": 0.175}, "dielectric-dependent hybrid": {"electrons": -1.416, "holes": -0.128}, "that hybrid with spin–orbit coupling": {"electrons": -1.01, "holes": -0.272}}, "calculated_alignment": "straddling (type I)", "layers": [{"material": "BiAl₀.₅Sc₀.₅O₃", "is_an_ordered_model_of_an_alloy": true, "strains_along_the_cell_vectors_in_the_plane_percent": [1.5, 1.5], "principal_strains_in_the_plane_percent": [1.5, 1.5], "strain_along_the_growth_percent": 0.3, "mean_bonds_A": {"Al–O": 1.928, "Sc–O": 2.118}, "mean_B_O_B_angles_degrees": {"in the plane": 155.2, "across the plane": 154.3}, "electronic_permittivity_r2scan": 5.68, "share_of_exact_exchange": 0.176, "orbitals_of_the_edges_r2scan": {"valence": {"O 2p": 0.823, "Al 3p": 0.007, "Sc 3d": 0.01, "Bi 6s": 0.122, "Bi 6p": 0.029}, "conduction": {"O 2s": 0.119, "O 2p": 0.103, "Sc 4s": 0.014, "Sc 3d": 0.189, "Bi 6s": 0.012, "Bi 6p": 0.561}}, "gap_eV": {"r²SCAN": 3.098, "HSE06": 3.771, "dielectric-dependent hybrid": 3.922, "that hybrid with spin–orbit coupling": 3.551}, "structure_before_relaxing_A": {"symbols": ["O", "O", "O", "O", "O", "O", "O", "O", "O", "O", "O", "O", "Al", "Sc", "Sc", "Al", "Bi", "Bi", "Bi", "Bi"], "cell": [[5.606, 0.0, 0.0], [0.0, 5.606, 0.0], [0.0, 0.0, 7.741405]], "positions": [[1.26135, 1.54165, -0.193528], [4.06435, 1.26135, 0.193528], [1.54165, 4.34465, -0.193528], [4.34465, 4.06435, 0.193528], [0.280311, 0.0, 1.935351], [2.522689, 2.803, 1.935351], [1.54165, 1.26135, 4.06423], [4.34465, 1.54165, 3.677175], [1.26135, 4.06435, 4.06423], [4.06435, 4.34465, 3.677175], [-0.280311, 0.0, 5.806054], [3.083311, 2.803, 5.806054], [0.0, 0.0, 0.0], [2.803, 2.803, 0.0], [0.0, 0.0, 3.870703], [2.803, 2.803, 3.870703], [2.803, 0.0, 1.935351], [0.0, 2.803, 1.935351], [2.803, 0.0, 5.806054], [0.0, 2.803, 5.806054]]}, "structure_after_relaxing_A": {"symbols": ["O", "O", "O", "O", "O", "O", "O", "O", "O", "O", "O", "O", "Al", "Sc", "Sc", "Al", "Bi", "Bi", "Bi", "Bi"], "cell": [[5.606, 0.0, 0.0], [0.0, 5.606, 0.0], [-0.000868, -0.32586, 7.834321]], "positions": [[1.057197, 1.296506, 7.6442], [4.136887, 1.194226, 0.380247], [1.468245, 4.085913, 7.454074], [4.547935, 3.983634, 0.190121], [0.409247, 0.101628, 1.860621], [2.393319, 2.538442, 2.05654], [1.744501, 1.017704, 4.107282], [4.271679, 1.445844, 3.536913], [1.333454, 3.834296, 4.297408], [3.860631, 4.262436, 3.72704], [5.195885, -0.427488, 5.973701], [3.211813, 2.741698, 5.777781], [-0.0, -0.0, 0.0], [2.803, 2.803, -0.0], [-0.000434, -0.16293, 3.917161], [2.802566, 2.64007, 3.917161], [2.804166, 0.208828, 2.149788], [-0.0016, 2.431242, 1.767372], [2.800966, -0.534688, 5.684533], [0.000732, 2.848898, 6.066949]]}}, {"material": "AgNbO₃", "is_an_ordered_model_of_an_alloy": false, "strains_along_the_cell_vectors_in_the_plane_percent": [0.92, 0.92], "principal_strains_in_the_plane_percent": [0.92, 0.92], "strain_along_the_growth_percent": -0.57, "mean_bonds_A": {"Nb–O": 1.999}, "mean_B_O_B_angles_degrees": {"in the plane": 162.6, "across the plane": 158.9}, "electronic_permittivity_r2scan": 7.08, "share_of_exact_exchange": 0.141, "orbitals_of_the_edges_r2scan": {"valence": {"O 2p": 0.446, "Ag 4d": 0.55}, "conduction": {"Nb 4d": 0.999}}, "gap_eV": {"r²SCAN": 1.571, "HSE06": 2.584, "dielectric-dependent hybrid": 2.378, "that hybrid with spin–orbit coupling": 2.268}, "structure_before_relaxing_A": {"symbols": ["O", "O", "O", "O", "O", "O", "O", "O", "O", "O", "O", "O", "Nb", "Nb", "Nb", "Nb", "Ag", "Ag", "Ag", "Ag"], "cell": [[5.606, 0.0, 0.0], [0.0, 5.606, 0.0], [0.0, 0.0, 7.81304]], "positions": [[1.26135, 1.54165, -0.195325], [4.06435, 1.26135, 0.195325], [1.54165, 4.34465, -0.195325], [4.34465, 4.06435, 0.195325], [0.280302, 0.0, 1.95326], [2.522698, 2.803, 1.95326], [1.54165, 1.26135, 4.101845], [4.34465, 1.54165, 3.711195], [1.26135, 4.06435, 4.101845], [4.06435, 4.34465, 3.711195], [-0.280302, 0.0, 5.85978], [3.083302, 2.803, 5.85978], [0.0, 0.0, 0.0], [2.803, 2.803, 0.0], [0.0, 0.0, 3.90652], [2.803, 2.803, 3.90652], [2.803, 0.0, 1.95326], [0.0, 2.803, 1.95326], [2.803, 0.0, 5.85978], [0.0, 2.803, 5.85978]]}, "structure_after_relaxing_A": {"symbols": ["O", "O", "O", "O", "O", "O", "O", "O", "O", "O", "O", "O", "Nb", "Nb", "Nb", "Nb", "Ag", "Ag", "Ag", "Ag"], "cell": [[5.606, 0.0, 0.0], [0.0, 5.606, 0.0], [0.0, 0.125919, 7.810954]], "positions": [[1.281012, 1.645154, 7.558925], [4.084012, 1.283765, 0.252029], [1.521988, 4.448154, 7.558925], [4.324988, 4.086765, 0.252029], [0.363506, 0.03148, 1.952739], [2.439494, 2.83448, 1.952739], [1.521988, 1.346724, 4.157506], [4.324988, 1.582195, 3.653448], [1.281012, 4.149724, 4.157506], [4.084012, 4.385195, 3.653448], [5.242494, 0.094439, 5.858216], [3.166506, 2.897439, 5.858216], [0.0, 0.0, 0.0], [2.803, 2.803, 0.0], [0.0, 0.06296, 3.905477], [2.803, 2.86596, 3.905477], [2.809756, 0.03148, 1.952739], [-0.006756, 2.83448, 1.952739], [2.796244, 0.094439, 5.858216], [0.006756, 2.897439, 5.858216]]}}], "superlattice": {"thicknesses_A": {"AgNbO₃": 21.5, "BiAl₀.₅Sc₀.₅O₃": 25.5}, "atoms_held": [1, 3, 6, 8, 11, 14, 17, 20, 23, 26, 29, 31, 34, 36, 39, 42, 45, 48, 51, 53, 56, 59, 63, 66, 70, 73, 76, 79, 82, 85, 89, 92, 95, 98, 102, 105, 108, 111, 115, 118], "structure_before_relaxing_A": {"symbols": ["O", "O", "O", "O", "O", "O", "O", "O", "O", "O", "O", "O", "O", "O", "O", "O", "O", "O", "O", "O", "O", "O", "O", "O", "O", "O", "O", "O", "O", "O", "O", "O", "O", "Nb", "Nb", "Nb", "Nb", "Nb", "Nb", "Nb", "Nb", "Nb", "Nb", "Nb", "Ag", "Ag", "Ag", "Ag", "Ag", "Ag", "Ag", "Ag", "Ag", "Ag", "Ag", "O", "O", "O", "O", "O", "O", "O", "O", "O", "O", "O", "O", "O", "O", "O", "O", "O", "O", "O", "O", "O", "O", "O", "O", "O", "O", "O", "O", "O", "O", "O", "O", "O", "O", "O", "O", "O", "O", "O", "Al", "Al", "Al", "Sc", "Sc", "Sc", "Sc", "Sc", "Sc", "Sc", "Al", "Al", "Al", "Bi", "Bi", "Bi", "Bi", "Bi", "Bi", "Bi", "Bi", "Bi", "Bi", "Bi", "Bi", "Bi"], "cell": [[5.606, 0.0, 0.0], [0.0, 5.606, 0.0], [-0.002821, -0.712768, 46.941667]], "positions": [[1.278191, 0.806467, 46.689638], [1.281012, 1.645154, 7.558925], [1.281012, 1.771073, 15.369879], [4.084012, 1.409684, 8.062983], [4.084012, 1.535603, 15.873937], [1.519167, 3.609467, 46.689638], [1.521988, 4.448154, 7.558925], [1.521988, 4.574073, 15.369879], [4.324988, 4.212684, 8.062983], [4.324988, 4.338603, 15.873937], [0.363506, 0.03148, 1.952739], [0.363506, 0.157399, 9.763693], [0.363506, 0.283318, 17.574647], [2.439494, 2.83448, 1.952739], [2.439494, 2.960399, 9.763693], [2.439494, 3.086318, 17.574647], [1.521988, 1.346724, 4.157506], [1.521988, 1.472643, 11.96846], [1.521988, 1.598562, 19.779414], [4.324988, 1.582195, 3.653448], [4.324988, 1.708114, 11.464402], [4.324988, 1.834033, 19.275356], [1.281012, 4.149724, 4.157506], [1.281012, 4.275643, 11.96846], [1.281012, 4.401562, 19.779414], [4.084012, 4.385195, 3.653448], [4.084012, 4.511114, 11.464402], [4.084012, 4.637033, 19.275356], [5.242494, 0.094439, 5.858216], [5.242494, 0.220358, 13.66917], [3.166506, 2.897439, 5.858216], [3.166506, 3.023358, 13.66917], [3.166506, 3.149277, 21.480124], [-0.0, -0.0, -0.0], [-0.0, 0.125919, 7.810954], [-0.0, 0.251838, 15.621908], [2.803, 2.928919, 7.810954], [2.803, 3.054838, 15.621908], [-0.0, 0.06296, 3.905477], [-0.0, 0.188879, 11.716431], [-0.0, 0.314798, 19.527385], [2.803, 2.86596, 3.905477], [2.803, 2.991879, 11.716431], [2.803, 3.117798, 19.527385], [2.809756, 0.03148, 1.952739], [2.809756, 0.157399, 9.763693], [2.809756, 0.283318, 17.574647], [5.599244, 2.83448, 1.952739], [5.599244, 2.960399, 9.763693], [5.599244, 3.086318, 17.574647], [2.796244, 0.094439, 5.858216], [2.796244, 0.220358, 13.66917], [0.006756, 2.897439, 5.858216], [0.006756, 3.023358, 13.66917], [0.006756, 3.149277, 21.480124], [1.057848, 1.887178, 23.248583], [1.05698, 1.561318, 31.082904], [1.056112, 1.235458, 38.917225], [4.13667, 1.459038, 23.818951], [4.135802, 1.133178, 31.653272], [4.134934, 0.807318, 39.487593], [4.136887, 1.194226, 0.380247], [1.468896, 4.676585, 23.058457], [1.468028, 4.350725, 30.892778], [1.46716, 4.024865, 38.727099], [4.547718, 4.248446, 23.628825], [4.54685, 3.922586, 31.463146], [4.545982, 3.596726, 39.297467], [4.547935, 3.983634, 0.190121], [0.40903, 0.36644, 25.299325], [0.408162, 0.04058, 33.133646], [0.407294, -0.28528, 40.967967], [2.393102, 2.803254, 25.495244], [2.392234, 2.477394, 33.329565], [2.391366, 2.151534, 41.163886], [1.744284, 1.282516, 27.545986], [1.743416, 0.956656, 35.380307], [1.742548, 0.630796, 43.214628], [4.271462, 1.710656, 26.975617], [4.270594, 1.384796, 34.809938], [4.269726, 1.058936, 42.644259], [1.333237, 4.099108, 27.736112], [1.332369, 3.773248, 35.570433], [1.331501, 3.447388, 43.404754], [3.860414, 4.527248, 27.165744], [3.859546, 4.201388, 35.000065], [3.858678, 3.875528, 42.834386], [5.196536, 0.163184, 21.578084], [5.195668, -0.162676, 29.412405], [5.1948, -0.488536, 37.246726], [5.193932, 4.791604, 45.081047], [3.211596, 3.00651, 29.216485], [3.210728, 2.68065, 37.050806], [3.20986, 2.35479, 44.885127], [-0.000217, 0.264812, 23.438704], [-0.001085, -0.061048, 31.273025], [-0.001953, -0.386908, 39.107346], [2.802783, 3.067812, 23.438704], [2.801915, 2.741952, 31.273025], [2.801047, 2.416092, 39.107346], [2.803, 2.803, -0.0], [-0.000651, 0.101882, 27.355865], [-0.001519, -0.223978, 35.190186], [-0.002387, -0.549838, 43.024507], [2.802349, 2.904882, 27.355865], [2.801481, 2.579022, 35.190186], [2.800613, 2.253162, 43.024507], [2.803949, 0.47364, 25.588492], [2.803081, 0.14778, 33.422813], [2.802213, -0.17808, 41.257134], [5.604183, 2.696054, 25.206076], [5.603315, 2.370194, 33.040397], [5.602447, 2.044334, 40.874718], [2.801617, 0.055984, 21.288916], [2.800749, -0.269876, 29.123237], [2.799881, 5.010264, 36.957558], [2.799013, 4.684404, 44.791879], [0.000515, 3.11371, 29.505653], [-0.000353, 2.78785, 37.339974], [-0.001221, 2.46199, 45.174295]]}, "structure_after_relaxing_A": {"symbols": ["O", "O", "O", "O", "O", "O", "O", "O", "O", "O", "O", "O", "O", "O", "O", "O", "O", "O", "O", "O", "O", "O", "O", "O", "O", "O", "O", "O", "O", "O", "O", "O", "O", "Nb", "Nb", "Nb", "Nb", "Nb", "Nb", "Nb", "Nb", "Nb", "Nb", "Nb", "Ag", "Ag", "Ag", "Ag", "Ag", "Ag", "Ag", "Ag", "Ag", "Ag", "Ag", "O", "O", "O", "O", "O", "O", "O", "O", "O", "O", "O", "O", "O", "O", "O", "O", "O", "O", "O", "O", "O", "O", "O", "O", "O", "O", "O", "O", "O", "O", "O", "O", "O", "O", "O", "O", "O", "O", "O", "Al", "Al", "Al", "Sc", "Sc", "Sc", "Sc", "Sc", "Sc", "Sc", "Al", "Al", "Al", "Bi", "Bi", "Bi", "Bi", "Bi", "Bi", "Bi", "Bi", "Bi", "Bi", "Bi", "Bi", "Bi"], "cell": [[5.606, 0.0, 0.0], [0.0, 5.606, 0.0], [-0.002821, -0.712768, 46.941667]], "positions": [[1.159705, 0.836806, 46.554199], [1.281012, 1.645154, 7.558925], [1.239807, 1.832626, 15.35596], [4.084012, 1.409684, 8.062983], [4.020482, 1.515577, 15.881855], [1.489596, 3.683001, 46.45738], [1.521988, 4.448154, 7.558925], [1.554529, 4.627441, 15.377666], [4.324988, 4.212684, 8.062983], [4.364652, 4.320066, 15.881638], [0.423235, 0.13037, 1.98793], [0.363506, 0.157399, 9.763693], [0.350816, 0.37588, 17.57137], [2.427789, 3.065309, 2.033743], [2.439494, 2.960399, 9.763693], [2.432054, 3.13043, 17.569671], [1.241697, 1.637985, 4.185376], [1.521988, 1.472643, 11.96846], [1.236328, 1.850053, 19.824051], [4.04026, 1.309023, 3.611104], [4.324988, 1.708114, 11.464402], [4.016499, 1.505853, 19.348249], [1.569771, 4.461448, 4.239589], [1.281012, 4.275643, 11.96846], [1.613233, 4.698861, 19.780054], [4.415911, 4.116349, 3.691533], [4.084012, 4.511114, 11.464402], [4.388176, 4.334822, 19.209806], [5.211349, 0.103371, 5.872103], [5.242494, 0.220358, 13.66917], [3.168085, 2.8727, 5.86807], [3.166506, 3.023358, 13.66917], [3.171576, 3.305966, 21.399004], [-0.007724, 0.122938, 0.134649], [0.0, 0.125919, 7.810954], [-0.027555, 0.459435, 15.646083], [2.803, 2.928919, 7.810954], [2.829723, 3.255295, 15.597747], [0.039353, -0.107933, 3.987268], [0.0, 0.188879, 11.716431], [0.001919, 0.099773, 19.568618], [2.785264, 2.686504, 3.887307], [2.803, 2.991879, 11.716431], [2.751803, 2.888001, 19.477695], [2.866943, -0.11032, 1.938632], [2.809756, 0.157399, 9.763693], [2.792012, 0.226216, 17.568757], [5.596011, 2.779628, 1.970596], [5.599244, 2.960399, 9.763693], [5.595541, 3.025587, 17.571925], [2.807173, 0.111468, 5.902018], [2.796244, 0.220358, 13.66917], [-0.025762, 2.886462, 5.892891], [0.006756, 3.023358, 13.66917], [-0.030963, 2.972279, 21.633989], [1.179014, 1.649388, 23.267612], [1.05698, 1.561318, 31.082904], [1.058093, 1.24197, 38.895706], [4.18931, 1.518245, 23.765236], [4.135802, 1.133178, 31.653272], [4.137902, 0.817038, 39.466633], [3.96811, 1.085866, 0.172069], [1.369171, 4.545847, 23.194089], [1.468028, 4.350725, 30.892778], [1.467465, 4.029367, 38.718436], [4.127849, 4.57599, 23.593974], [4.54685, 3.922586, 31.463146], [4.545613, 3.603233, 39.290918], [4.59929, 3.920424, 0.138894], [0.3407, 0.338641, 25.319653], [0.408162, 0.04058, 33.133646], [0.407761, -0.28244, 40.932271], [2.361456, 2.764486, 25.517164], [2.392234, 2.477394, 33.329565], [2.387712, 2.161268, 41.135253], [1.754261, 1.243923, 27.568862], [1.743416, 0.956656, 35.380307], [1.734988, 0.6457, 43.175451], [4.298742, 1.710975, 26.946127], [4.270594, 1.384796, 34.809938], [4.270824, 1.07082, 42.617041], [1.327261, 4.067357, 27.741082], [1.332369, 3.773248, 35.570433], [1.321147, 3.451644, 43.353638], [3.840361, 4.524666, 27.151528], [3.859546, 4.201388, 35.000065], [3.859477, 3.881304, 42.756453], [5.256377, 0.177392, 21.474413], [5.194269, -0.166789, 29.412056], [5.1948, -0.488536, 37.246726], [5.174864, 4.763966, 44.987052], [3.218714, 2.982812, 29.210311], [3.210728, 2.68065, 37.050806], [3.240699, 2.398444, 44.846681], [-0.014925, 0.160223, 23.405339], [-0.001085, -0.061048, 31.273025], [-0.001223, -0.376476, 39.089898], [2.741219, 2.959135, 23.472031], [2.801915, 2.741952, 31.273025], [2.80067, 2.419072, 39.094475], [2.805204, 2.823825, 0.043593], [0.017109, 0.077435, 27.371117], [-0.001519, -0.223978, 35.190186], [-0.005934, -0.54406, 42.952037], [2.797201, 2.862248, 27.352685], [2.801481, 2.579022, 35.190186], [2.799674, 2.269367, 42.99012], [2.861409, 0.364274, 25.561917], [2.803081, 0.14778, 33.422813], [2.801409, -0.1752, 41.220402], [5.645152, 2.576977, 25.174821], [5.603315, 2.370194, 33.040397], [5.602261, 2.068428, 40.855676], [2.861125, -0.132692, 21.840284], [2.793497, -0.279149, 29.121397], [2.799881, 5.010264, 36.957558], [2.787816, 4.717398, 44.753907], [-0.001627, 3.09557, 29.511723], [-0.000353, 2.78785, 37.339974], [-0.031875, 2.476602, 45.083288]]}}, "run_times": ["r²SCAN relaxation of a strained layer in the DFT code, 4 runs (20 atoms): 29 to 54 s each on 16 vCPUs (AMD EPYC, Intel Xeon).", "r²SCAN bands and permittivity of a strained layer in the DFT code, 2 runs (20 atoms): 66 to 245 s each on 16 vCPUs (AMD EPYC, Intel Xeon).", "r²SCAN, HSE06, dielectric-dependent hybrid and spin–orbit levels of a strained layer in the DFT code, 2 runs (20 atoms): 98 to 143 s each on 16 vCPUs (AMD EPYC).", "r²SCAN relaxation of the superlattice (120 atoms): 340 s on 16 vCPUs (AMD EPYC)."]}